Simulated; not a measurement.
{"film": "amorphous InGaZnO₄ (cooled at 3 K/ps)", "defect": "one H in an oxygen vacancy", "method": "Plane-wave PAW DFT in VASP 6.6.1, with the potentials In_d, Ga_d_GW, Zn, O and H, at 450 eV, in a periodic amorphous cell of about 72 metal atoms, made self-consistent at the one k-point (¼, ¼, ¼). Each run begins with a rough one in PBEsol, which in a charged cell gives a BRMIX warning, as it starts from neutral atoms. Every run is a single point at a structure that r²SCAN relaxed in our DFT code, in a cell that a learned potential had quenched. A defect's structure is a minimum from a search about one site. It needn't be the lowest there, nor its charge the stable one. The cell has one defect for about 100 O, and a uniform background cancels any charge. Its O are matched to the perfect film's by the least movement, which also names any vacant site, and a distance from the defect is from the nearest of that site and its H. r²SCAN and LAK are meta-GGAs, and HSE06 is a screened hybrid. A shift is a core electron's binding energy, as XPS sees it, less its element's mean in the perfect cell. An initial-state shift has no hole, and is that of the depth of r²SCAN's 1s level, for the metals too. A shift with the hole comes from the cost in total energy of taking an electron from one atom's O 1s, In 3d, Ga 2p or Zn 2p shell and out of the cell, while the valence electrons relax, without spin, and the atoms and the other core electrons are held. That cost less the 1s level's depth is set against its mean over eight O, or two atoms of that metal, drawn at random from the perfect cell, and the difference is added to the initial-state shift. A defect's cell is aligned with the perfect one on the levels of the half of the atoms that lie furthest from the defect. The atoms described are any hydroxyl's O, the nearest metal to any H on metal and, where electrons are trapped, the nearby metal or pair of metals whose spheres gain most s electrons in r²SCAN. Beside an H, those must also match the metals that hold the electrons in our DFT code. If that leaves no O or no metal, the most changed one is added, which is that within 4 Å whose 1s level the defect moves most, up or down. In, Ga and Zn count as bonded to O within 2.65, 2.35 and 2.5 Å, and to H within 2.45, 2.2 and 2.25, and H to O within 1.3.", "film's_making": "The film is modelled by 8 cubic, periodic and stoichiometric cells of 168 atoms, with no surface and no hydrogen of their own. A learned potential cooled each from a melt, at 3 K/ps from 1,900 to 700 K, at no pressure. r²SCAN relaxed the cells to zero pressure, though a cube keeps a shear stress of about 1 GPa, and aged them: it put a vacancy (neutral, and +2) or a proton at each O, or a hydride beside each metal atom, relaxed, undid that and relaxed again, and kept any form that was over 0.04 eV lower with no O–O or metal–metal bond. A wider search can still find lower ones. A sputtered or ALD film isn't made so, and its structure may differ.", "known_errors": "An initial-state shift can have the wrong sign beside a defect: in our first 450 or so defects, r²SCAN's hole added 0.4 to 1.0 eV at a hydroxyl, and took 0.3 to 1.0 eV from a metal with trapped electrons, 0.2 ± 0.1 from a hydride's metal and 0.1 ± 0.2 from an O beside a vacancy. Beside a charged defect that was alone, with no free carriers, the shifts would be roughly 0.2 eV higher for each positive charge and lower for each negative one, which can be 100% of them, and that isn't added. The few drawn atoms leave the zero of the shifts with a hole unsure by about 0.04 eV, or 8% of a shift of 0.5 eV. In five defects' cells, a cutoff of 600 eV or four k-points moved r²SCAN's shifts by at most 0.01 eV, or 2% of their mean size. Between gases, such shifts were within about 5% of those of PySCF with all electrons, though each metal had only two or three gases. No larger cell was tried, and no second code has repeated a film.", "lab_check": "Against hydroxyls' measured O 1s shifts in eight crystalline hydroxides and oxyhydroxides, r²SCAN's were 14% (0.16 eV) off on average, mostly too small, which passes our bar of 25%. LAK's and HSE06's were 12% off. In amorphous InGaZnO₄, ZnGa₂O₄ and ZnAl₂O₄, seven separations of O 1s from a metal's line, less the same in that metal's own oxide, were 92% (0.23 eV) off in r²SCAN, which misses that bar, though the sources themselves scatter by 0.1 to 0.3 eV. The shifts of metal–metal bonds in GaSe and InSe had the right sign and were 33% too small, but are too few for a test. No shift at a vacancy or a hydride was checked.", "series": "XPS shifts: single H atoms in oxygen vacancies in amorphous InGaZnO₄ (cooled at 3 K/ps)", "cell": {"name": "cell 8, site 93", "atoms_with_no_defect": "In24 Ga24 Zn24 O96", "side_Å": 12.8, "film's_density_g/cm³": 5.88}, "charge": "+1", "hydrogen_is": "H on metal", "metals_about_the_vacant_site_in_the_perfect_film": "In2GaZn", "atoms_within_4_Å_of_the_defect_or_described_below,_by_their_numbers_in_this_cell,_xyz_in_Å": "the vacant site: -0.26 -0.32 0.17; H 167: 0.00 0.00 0.00; Ga 41: 1.03 -0.81 1.05; Zn 61: -0.33 1.70 0.29; In 15: -2.12 -0.95 1.11; O 139: -0.18 -1.31 2.28; O 122: -1.85 -1.79 -0.78; In 5: -0.32 -1.46 -2.15; O 123: 1.73 -0.74 -1.95; O 153: 1.27 2.39 -0.67; O 144: 2.51 0.26 1.37; Zn 51: 1.47 1.16 -2.19; O 107: -0.43 0.98 -2.73; O 163: 0.62 2.21 1.86; O 161: 2.01 -2.24 0.57; O 82: -1.85 2.44 -0.48; O 106: -1.97 0.67 2.59; Ga 40: 2.52 2.04 0.76; O 114: -3.86 0.14 0.67; Ga 45: -1.76 2.21 -2.36; O 87: -2.57 -2.34 2.57; Zn 67: -0.96 2.30 3.07", "atoms": [{"line": "O 1s of atom 139", "is": "the most changed O within 4 Å", "neighbours_(and_how_many_O_each_metal_has)": "Ga at 1.79 Å (3 O), In at 2.11 Å (5 O), In at 2.29 Å (5 O)", "from_the_defect_Å": 2.33, "in_the_perfect_film": "Ga at 1.78 Å (4 O), In at 2.04 Å (6 O)", "moved_from_there_Å": 0.99, "initial-state_shift_in_r²SCAN_eV": -0.01, "of_which_the_change_from_the_perfect_film_eV": 0.64, "shift_with_the_hole_eV": {"r²SCAN": -0.05, "LAK": -0.02, "HSE06": -0.04}}, {"line": "Ga 2p of atom 41", "is": "the nearest metal to an H on metal", "neighbours": "O at 1.79, 1.80 and 1.85 Å; H at 1.68 Å; nearest metal Zn at 2.96 Å", "from_the_defect_Å": 1.64, "in_the_perfect_film": "O at 1.78, 1.82, 1.85 and 1.89 Å; nearest metal Zn at 3.01 Å", "moved_from_there_Å": 0.32, "initial-state_shift_in_r²SCAN_eV": 0.57, "of_which_the_change_from_the_perfect_film_eV": 0.76, "shift_with_the_hole_eV": {"r²SCAN": 0.37, "LAK": 0.35, "HSE06": 0.41}}], "other_atoms_within_4_Å": {"columns": "the atom (and its neighbours), its distance from the defect in Å, its initial-state shift in r²SCAN, and the change in that from the perfect film, in eV", "rows": ["Zn 61 (3 O and 1 H, was 4 O) 1.76 1.03 0.91", "In 15 (5 O) 2.18 0.22 0.17", "O 122 (In2Zn) 2.37 0.38 0.62", "In 5 (5 O, was 6 O) 2.58 0.43 0.27", "O 123 (InGaZn) 2.71 0.09 0.30", "O 153 (Ga2Zn2) 2.79 0.57 0.15", "O 144 (InGa2Zn) 2.87 0.94 0.30", "Zn 51 (4 O) 2.88 -0.01 0.17", "O 107 (InGaZn2) 2.93 0.27 0.29", "O 163 (InGaZn2) 2.96 -0.03 0.10", "O 161 (InGa2) 3.00 0.06 0.22", "O 82 (GaZn3) 3.09 0.35 0.16", "O 106 (In2Zn2) 3.13 0.41 0.07", "Ga 40 (5 O) 3.33 0.42 0.12", "O 114 (InGaZn) 3.66 0.01 -0.11", "Ga 45 (4 O) 3.68 0.09 0.09", "O 87 (InGaZn, was In2GaZn) 3.89 -0.18 -0.38", "Zn 67 (4 O) 3.95 0.50 0.02"]}, "initial-state_shifts_in_r²SCAN_of_the_cell's_95_O": {"mean_change_from_the_perfect_film_of_the_12_within_4_Å_eV": 0.2, "greatest_eV": {"here": 0.94, "at_the_same_sites_in_the_perfect_film": 0.76}, "number_over_+0.8_eV": {"here": 3, "at_the_same_sites_in_the_perfect_film": 0}}, "rough_addition_to_the_shifts_beside_the_defect_if_it_were_alone,_with_no_background_or_free_carriers,_as_a_point_charge_in_the_film's_calculated_static_permittivity_eV": 0.2, "mean_seconds_for_one_hole_on_16_vCPUs,_with_the_last_two_starting_from_r²SCAN's_orbitals": {"the start in PBEsol": 299, "r²SCAN": 470, "LAK": 534, "HSE06": 2974}, "run_times": ["r²SCAN ground state, with core levels and field gradients, in VASP, 2 runs (168 atoms): 799 to 853 s each on 16 vCPUs (AMD EPYC).", "single points with a core hole in r²SCAN, then LAK, then HSE06, in VASP, 2 runs (168 atoms): 3,725 to 4,831 s each on 16 vCPUs (Intel Xeon).", "LAK ground state, with core levels and field gradients, in VASP (168 atoms): 1,078 s on 16 vCPUs (AMD EPYC).", "HSE06 ground state, with core levels and field gradients, in VASP (168 atoms): 4,287 s on 16 vCPUs (Intel Xeon)."]}